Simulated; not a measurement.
{"formula": "Ni3(AsO4)2", "space_group": "Cmce", "property": "relaxed structure and formation energy", "method": {"name": "r²SCAN+U (U = 2.4 eV on Ni)", "program": "dft", "known_error": "On oxides and halides with a U in our tests, it missed measured formation enthalpies by 0.03 eV per atom and volumes by 1% on average. Its competing phases and elements may have used one too. Put on one zero, their energies agreed within 0.13 meV per atom in nine of ten, but about one magnetic run in fifty ended in another state."}, "notes": ["A learned potential took the relaxation's first steps, and DFT finished it. No distortion of lower symmetry was looked for, except any that an order of spins or orbitals brings, so the crystal may be unstable against one.", "The hull is built from a list of measured and predicted phases of these elements, in the same method. Most of those were relaxed by a learned potential and then loosely by DFT, which in a few left the potential's cell as it was.", "The energies of the metals with a U, and of O₂, F₂ and Cl₂, each have a shift that is fitted to measured formation enthalpies.", "A label such as Ni1 counts that element's sites, in the structure's order.", "The formation energy is relative to Ni's fitted energy, black As (not its usual form) and O₂'s fitted energy.", "In our tests on oxides of divalent Mn or Ni, the gap in r²SCAN with a U was mostly too narrow, by up to 1.8 eV.", "r²SCAN+U can choose the wrong magnetic order, or give one to a crystal that really has none."], "caution": "Some of these results are doubtful; see the notes after them.", "values": {"formation_energy_eV_per_atom": -1.415, "energy_above_hull_meV_per_atom": 0, "band_gap_eV": 3.0, "gap_is_direct": false, "least_direct_gap_eV": 3.12, "density_g_per_cm3": 5.52, "volume_Å3_per_atom": 10.51, "magnetic_order": "ferrimagnetic", "kind_of_order_is_decided_in_this_method": false, "net_moment_μB_per_formula_unit": 2.0, "dimensions_of_bonding": 3, "is_polar": false, "nearest_neighbours_Å": {"As–O": 1.69, "Ni–O": 2.01}, "neighbours": {"Ni1": "6 O (2 at 2.06 and 4 at 2.07 Å) [NiO₆ octahedron, angles 82 to 98°]", "Ni2": "6 O (2 at 2.01, 2 at 2.05 and 2 at 2.13 Å) [NiO₆ octahedron, angles 85 to 95°]", "As": "4 O (3 at 1.69 and 1 at 1.75 Å) [AsO₄ tetrahedron]", "O1": "1 As at 1.75 Å and 3 Ni (1 at 2.06 and 2 at 2.13 Å)", "O2": "1 As at 1.69 Å and 2 Ni at 2.01 Å", "O3": "1 As at 1.69 Å and 2 Ni at 2.05 and 2.07 Å"}, "shortest_distances_of_other_pairs_Å": {"Ni–Ni": 2.94}, "lowest_mixture_of_other_formulas": [{"formula": "Ni17O4(AsO6)2(AsO4)4", "space_group": "P2_1/c", "share_of_atoms": 0.604, "formation_energy_eV_per_atom": -1.373, "structure_is_from": "the Materials Project"}, {"formula": "NiAs2O6", "space_group": "P-31m", "share_of_atoms": 0.396, "formation_energy_eV_per_atom": -1.414, "structure_is_from": "the Materials Project"}], "energy_above_that_mixture_meV_per_atom": -25}, "measured": ["Measured at an unlisted temperature: a = 5.943 Å, b = 11.263 Å and c = 8.164 Å (Barbier and Frampton, Acta Crystallographica B, 1991; COD 9007685). The relaxed volume is 0.1% larger. In the measured cell, the relaxed fractional coordinates put every atom within 0.02 Å of its measured place.", "Measured on Ni3(AsO4)2 (xanthiosite, P21/c): density 5.47 g/cm³.", "Measured on Ni3(AsO4)2 (xanthiosite, P21/c): density 5.37 g/cm³ (measured specific gravity).", "Measured on Ni3(AsO4)2 (xanthiosite, P21/c): density 5.388 g/cm³ (X-ray density).", "Measured on Ni3(AsO4)2 (phase not stated): formation enthalpy -1849.3 kJ/mol (298.15 K).", "Measured: volume 10.51 Å³/atom (diffraction)."], "structure": {"cell": {"a": 5.929, "b": 11.277, "c": 8.177}, "sites": [["Ni", "4a", 0, 0, 0], ["Ni", "8e", 0.25, 0.1332, 0.25], ["As", "8f", 0, 0.1241, 0.6156], ["O", "8f", 0, 0.0021, 0.7487], ["O", "8f", 0, 0.2468, 0.7338], ["O", "16g", 0.2362, 0.1207, 0.5001]], "relaxed_in": "r²SCAN+U (U = 2.4 eV on Ni)", "before_relaxation": {"source": "a measured one from the Crystallography Open Database", "space_group": "Cmce", "cell": {"a": 5.943, "b": 11.263, "c": 8.164}, "sites": [["Ni", "4a", 0, 0, 0], ["Ni", "8e", 0.25, 0.1335, 0.25], ["As", "8f", 0, 0.1241, 0.6163], ["O", "8f", 0, 0.0026, 0.7498], ["O", "8f", 0, 0.2472, 0.7333], ["O", "16g", 0.2353, 0.1206, 0.5007]]}}, "notes_on_the_results": {"notes": ["Learned potentials relaxed some other structures of this formula and put them higher, and DFT didn't calculate them. The nearest is in space group P2_1/c, and is estimated to lie about 100 meV per atom higher.", "The relaxed crystal is itself among the listed phases, one from the Materials Project, and the Materials Project or the COD lists a sample in its space group.", "The magnetic order is undecided, since the lowest states are too close to rank with confidence.", "Occupations of the d shells' natural orbitals, out of 1 for each spin, with U = 2.4 eV on Ni: Ni1, majority 1.00 × 3, 0.99 × 2 and minority 1.00 × 2, 0.99, 0.13 × 2; Ni2, majority 1.00 × 3, 0.99 × 2 and minority 1.00 × 3, 0.14, 0.13.", "The band gap is indirect, from the zone-boundary point k = (0, 1, 0) to Γ. Both edges of the gap belong to the majority spin. The least direct gap within one spin lies at Γ. Here k is in the reciprocal axes of the conventional cell."]}, "run_times": {"relaxation_and_ground_state": ["The learned potential PET-OMat, first guess at the structure, which DFT may not use (26 atoms): 15 s on 4 vCPUs (Intel Xeon).", "r²SCAN+U single point, 8 runs (26 atoms): from 15 s (45 k-points, light settings) to 47 s (160 k-points, spin-polarised) on 4 vCPUs, summing to 3.6 min.", "r²SCAN+U single point, 16 runs (spin-polarised): from 8 s (26 atoms, 45 k-points, light settings) to 41 s (52 atoms, 80 k-points) on 16 vCPUs, summing to 5.0 min.", "r²SCAN+U relaxation (26 atoms, 45 k-points, spin-polarised, 5 steps): 18 s on 16 vCPUs (Intel Xeon Platinum 8259CL).", "r²SCAN+U single point with band energies (26 atoms, 160 k-points, bands at 82 k-points, spin-polarised): 5 s on one H100 GPU.", "r²SCAN+U single point with band energies, 2 runs (26 atoms, 160 k-points, spin-polarised): 2.4 min (bands at 20 k-points) and 3.2 min (bands at 10 k-points) on 4 vCPUs (Intel Xeon).", "Together these used 2.0 vCPU-hours and 5 s of an H100."]}}